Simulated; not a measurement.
{"formula": "Y6CN2S2", "space_group": "C2/m", "property": "orbital make-up of the electronic states", "method": {"name": "r²SCAN, with Löwdin's projections of the states", "program": "our DFT code", "known_error": "In our tests on 61 crystals, our DFT code and VASP agreed within 0.05 eV on a centre and 1 point on a share nine times in ten, but another choice of orbitals often changes a share by 10 to 60% of itself, and typically moves a centre by 0.1 eV, or by 0.3 for an early metal's d and 0.7 for a metal's p."}, "notes": ["Our DFT code projects the states on free atoms' orbitals, made orthogonal by Löwdin's method, and our own script averages over energy, so counts and shares are approximate.", "A shell's centre is the mean energy of the middle 80% of its filled states, over all its element's atoms, and its marks are the means around their 10% and 90% points. Its count includes its share of the bonds, so a formally empty shell has one too.", "What a shell has below the lowest energy that is counted, as in the 2s bands of N, O and F, is left out, so its count can be short.", "Energies are from the Fermi level, and states are counted down to −12 eV. A shell may have gaps between its marks, so its centre is a mean and needn't be a level. Weight in a distant band can pull a mark far out, and the centre too.", "Densities of states are of both spins, and are converged to about 5%, except beside narrow peaks and in dips. Those at the Fermi level are averaged over about 0.1 eV, so beside a steep edge they take in its tail.", "The rest of the states lies in shells that aren't named, such as most elements' outer s, or in no orbital, as between the atoms. Most metals' empty p shells aren't projected on, so their neighbours' counts and shares take in part of that weight.", "The d shell of Y is wide enough to take in part of the neighbours' states, so its weight in the filled states and at the Fermi level can be too high."], "values": {"filled_shells": {"Y 4d": {"electrons_per_atom": 1.8, "centre_eV": -2.91, "lower_mark_eV": -6.0, "upper_mark_eV": -0.5}, "C 2p": {"electrons_per_atom": 3.4, "centre_eV": -2.05, "lower_mark_eV": -2.8, "upper_mark_eV": -1.6}, "N 2p": {"electrons_per_atom": 4.2, "centre_eV": -3.47, "lower_mark_eV": -4.2, "upper_mark_eV": -2.9}, "S 3p": {"electrons_per_atom": 4.6, "centre_eV": -5.21, "lower_mark_eV": -5.9, "upper_mark_eV": -3.8}}, "states_at_the_fermi_level_per_eV_per_atom": 0.3, "mean_states_per_eV_per_atom_in_ranges_from_the_fermi_level": {"−1.5 to 0 eV": 0.24, "−0.3 to 0 eV": 0.27, "0 to 0.3 eV": 0.36, "0 to 1.5 eV": 0.38}, "shares_at_the_fermi_level_percent": {"Y 4d": 86, "N 2p": 4, "S 3p": 2, "C 2p": 2, "the rest": 6}, "states_at_the_fermi_level_per_eV_per_atom_of_its_element": {"Y 4d": 0.47, "C 2p": 0.076, "N 2p": 0.059, "S 3p": 0.039}}, "structure": {"cell": {"a": 6.435, "b": 10.972, "c": 6.296, "beta": 109.3}, "sites": [["Y", "4i", 0.2051, 0, 0.7426], ["Y", "8j", 0.2369, 0.1649, 0.2697], ["C", "2a", 0, 0, 0], ["N", "4h", 0, 0.1671, 0.5], ["S", "4g", 0, 0.337, 0]], "relaxed_in": "r²SCAN", "starting_structure": "a calculated one from the Alexandria database"}, "ground_state": {"method": "r²SCAN", "program": "our DFT code", "energy_above_hull_meV_per_atom": 88, "magnetic_order": "none"}, "notes_on_the_results": {"notes": ["Within 1.5 eV of the Fermi level the density of states, per eV and atom and averaged over about 0.1 eV, is highest (0.55) at the upper end of that range. Unaveraged, it is under 0.002, as in a gap or a very light band, from about −1.68 to −1.43 eV."]}, "run_times": {"this_property": ["Our DFT code, r²SCAN single point with density of states (11 atoms, 294 k-points, 1,859-point k-mesh for the density of states): 33 s on 16 vCPUs (AMD EPYC)."]}}